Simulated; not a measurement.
{"title": "Sb in place of As, by its depth in GaAs(110), strained by +3.0% in its plane", "sort": "surface segregation", "process": "epitaxy on GaAs from the vapour, or its doping, pretreatment or contamination", "equation": "Sb (deep) + As (shallow) → Sb (shallow) + As (deep)", "surface": "GaAs(110), strained by +3.0% in its plane: unreconstructed, and the face of cleavage rather than the usual one of growth. It is clean.", "series": [{"series": "surface segregation, as the strain changes (dopant: Sb; its sublattice: anion sites; crystal: GaAs; face: (110); cover: none)", "what_changes": "the strain", "here": "strained by +3.0% in its plane"}, {"series": "surface segregation, as the face changes (dopant: Sb; its sublattice: anion sites; crystal: GaAs; cover: none; strain: strained by +3.0% in its plane)", "what_changes": "the face", "here": "(110)"}, {"series": "surface segregation, as the dopant changes (its sublattice: anion sites; crystal: GaAs; face: (110); cover: none; strain: strained by +3.0% in its plane)", "what_changes": "the dopant", "here": "Sb"}], "method": {"slab": "The slab has 9 atomic layers, and was built, before its strain, at the bulk's r²SCAN+rVV10 lattice constants. Its lowest layer is held, as is the underside's ending of H. The top's reconstruction and cover were chosen, and weren't tested against others. The dopant was relaxed from the lattice's sites. No other form, such as an interstitial, was searched for. For this record DFT relaxed all but the 24 held atoms of the slab's 120 (Ga₅₄SbAs₅₃H₁₂), in a periodic cell of 12.34 by 11.63 Å at 90° (1.44 nm²) that is 30 Å high.", "dft": "Plane-wave PAW DFT in our DFT code, with a cutoff of 510 eV (around which the plane waves fade out), a 2×2 mesh of k-points shifted from Γ by 0.5 and 0.5 of a step, Gaussian smearing of 0.02 eV and a dipole correction. Structures were converged on r²SCAN+rVV10's own forces, to 0.03 eV/Å unless a doubt says otherwise, by our optimiser, in which a learned potential only chooses the next point. Each energy is then a single point with a search for lower electronic states, magnetic ones included. The values in HSE06-D3(BJ), rev-vdW-DF2, RPBE and ωB97M-V are such single points on r²SCAN+rVV10's structures, and not those methods' own minima or saddles. RPBE has no dispersion term, so can put a state that dispersion binds, as it does a large adsorbed molecule, far too high.", "search": "Each slab was relaxed by DFT from the built lattice, with no search for rebuilt forms, so a lower form may exist."}, "known_errors": ["This sort of step missed our check against measurements. Against 6 measured segregation enthalpies on Si(001) and Ge(001), r²SCAN+rVV10 was off by 0.29 eV on average (53% of their mean size), and too low in 4. On the same structures the error was 0.30 eV (53%) in HSE06-D3(BJ), 0.26 eV (47%) in rev-vdW-DF2, 0.28 eV (51%) in RPBE. Of 9 differences over 0.3 eV between those cases, r²SCAN+rVV10 had the right sign in 8, and was off by 0.39 eV (72%) on average. The references are all one laboratory's, from growth that may not have reached equilibrium, and no compound was checked.", "On our structures, mostly of non-metals, VASP's single points repeated 133 of r²SCAN+rVV10's barriers to 0.008 eV on average (1% of their mean size), and 159 reaction energies to 0.012 eV (1%). A finer k-mesh moved such values by under 0.01 eV on average (under 1%), and by 0.17 eV at most.", "Segregation energies can depend more on the k-mesh than that average, where the dopant gives a carrier. A dopant can also give its carrier to the surface's own states, and its energy then needn't have levelled off by the deep reference's layer.", "Energies are electronic ones, extrapolated to no smearing, with no zero-point, thermal or entropy terms and no spin–orbit coupling. They hold for this slab and coverage, and the slab's size wasn't varied for this case."], "values": [{"quantity": "segregation energy to the top atomic layer", "definition": "The neutral slab's energy with the Sb atom there, less that with it in the sixth atomic layer, so it's negative where the shallower site is favoured. There is one Sb atom to 144 Å² of the face, so neither state is the dilute bulk's.", "eV": {"r²SCAN+rVV10": -0.28, "HSE06-D3(BJ)": -0.21, "rev-vdW-DF2": -0.3, "RPBE": -0.32, "ωB97M-V": -0.24}, "agreement": "The slab's 4 methods with dispersion agree on the sign, and span 0.09 eV, or 32% of r²SCAN+rVV10's value. RPBE, without dispersion, has the same sign as r²SCAN+rVV10."}, {"quantity": "segregation energy to the second atomic layer", "definition": "As for the value before, at this site.", "eV": {"r²SCAN+rVV10": -0.03, "HSE06-D3(BJ)": -0.01, "rev-vdW-DF2": -0.05, "RPBE": -0.05, "ωB97M-V": -0.01}, "agreement": "The slab's 4 methods with dispersion agree on the sign, and span 0.04 eV."}, {"quantity": "segregation energy to the third atomic layer", "definition": "As for the value before, at this site.", "eV": {"r²SCAN+rVV10": -0.05, "HSE06-D3(BJ)": -0.05, "rev-vdW-DF2": -0.05, "RPBE": -0.07, "ωB97M-V": -0.05}, "agreement": "The slab's 4 methods with dispersion agree on the sign, and span 0.00 eV. RPBE, without dispersion, has the same sign as r²SCAN+rVV10."}, {"quantity": "segregation energy to the fourth atomic layer", "definition": "As for the value before, at this site.", "eV": {"r²SCAN+rVV10": -0.02, "HSE06-D3(BJ)": -0.02, "rev-vdW-DF2": -0.02, "RPBE": -0.01, "ωB97M-V": -0.02}, "agreement": "The slab's 4 methods with dispersion agree on the sign, and span 0.00 eV."}], "states": {"about": "All of these are r²SCAN+rVV10's, unless a key names another method. An atom's number is its place in the cell, and a bonded neighbour is any atom within about 1.3 times the sum of the covalent radii, which at a saddle can be a mere contact. A slab's gap and edges are those of the whole thin slab at its k-points, surface states and underside included, so they aren't the material's own. Those points omit Γ, so they can overstate even the slab's gap, and serve only to compare states. The dipole is the whole cell's, and is positive where its positive end is on top.", "each": [{"state": "Sb in the top atomic layer", "formula": "Ga₅₄SbAs₅₃H₁₂", "forms_relaxed_by_dft": 1, "bonded_neighbours_Å": {"Sb2": "Ga5 2.63, Ga4 2.63, Ga14 2.67"}, "bader_charges_e": {"Sb2": -0.28}, "gap_eV": {"r²SCAN+rVV10": 1.63, "HSE06-D3(BJ)": 2.0}, "band_edges_from_the_vacuum_eV": {"r²SCAN+rVV10": {"highest_filled": -5.44, "lowest_empty": -3.8}, "HSE06-D3(BJ)": {"highest_filled": -5.6, "lowest_empty": -3.6}}, "dipole_e_Å": -0.15, "positions_Å": "Sb2 4.11 1.22 23.43; Ga4 1.97 2.48 22.58; Ga5 6.26 2.48 22.58; Ga14 4.11 -0.09 21.11"}, {"state": "Sb in the second atomic layer", "formula": "Ga₅₄SbAs₅₃H₁₂", "forms_relaxed_by_dft": 1, "bonded_neighbours_Å": {"Sb17": "Ga5 2.59, Ga20 2.64, Ga21 2.64, Ga29 2.64"}, "bader_charges_e": {"Sb17": -0.41}, "gap_eV": {"r²SCAN+rVV10": 1.6, "HSE06-D3(BJ)": 1.97}, "band_edges_from_the_vacuum_eV": {"r²SCAN+rVV10": {"highest_filled": -5.41, "lowest_empty": -3.81}, "HSE06-D3(BJ)": {"highest_filled": -5.57, "lowest_empty": -3.6}}, "dipole_e_Å": -0.14, "positions_Å": "Ga5 6.17 2.26 22.70; Sb17 6.17 4.33 21.14; Ga20 4.01 5.84 21.15; Ga21 8.33 5.84 21.15; Ga29 6.17 2.75 19.01"}, {"state": "Sb in the third atomic layer", "formula": "Ga₅₄SbAs₅₃H₁₂", "forms_relaxed_by_dft": 1, "bonded_neighbours_Å": {"Sb26": "Ga38 2.60, Ga14 2.63, Ga28 2.64, Ga29 2.64"}, "bader_charges_e": {"Sb26": -0.42}, "gap_eV": {"r²SCAN+rVV10": 1.59, "HSE06-D3(BJ)": 1.95}, "band_edges_from_the_vacuum_eV": {"r²SCAN+rVV10": {"highest_filled": -5.42, "lowest_empty": -3.83}, "HSE06-D3(BJ)": {"highest_filled": -5.58, "lowest_empty": -3.62}}, "dipole_e_Å": -0.16, "positions_Å": "Ga14 4.11 -0.14 21.27; Sb26 4.11 1.38 19.11; Ga28 1.95 2.90 19.07; Ga29 6.27 2.90 19.07; Ga38 4.11 -0.17 17.01"}, {"state": "Sb in the fourth atomic layer", "formula": "Ga₅₄SbAs₅₃H₁₂", "forms_relaxed_by_dft": 1, "bonded_neighbours_Å": {"Sb41": "Ga29 2.60, Ga53 2.60, Ga44 2.63, Ga45 2.63"}, "bader_charges_e": {"Sb41": -0.4}, "gap_eV": {"r²SCAN+rVV10": 1.61, "HSE06-D3(BJ)": 1.97}, "band_edges_from_the_vacuum_eV": {"r²SCAN+rVV10": {"highest_filled": -5.42, "lowest_empty": -3.82}, "HSE06-D3(BJ)": {"highest_filled": -5.58, "lowest_empty": -3.61}}, "dipole_e_Å": -0.16, "positions_Å": "Ga29 6.17 2.74 19.20; Sb41 6.17 4.31 17.12; Ga44 4.01 5.81 17.12; Ga45 8.33 5.81 17.12; Ga53 6.17 2.73 15.05"}, {"state": "Sb in the sixth atomic layer", "formula": "Ga₅₄SbAs₅₃H₁₂", "forms_relaxed_by_dft": 1, "bonded_neighbours_Å": {"Sb65": "Ga77 2.60, Ga53 2.60, Ga69 2.63, Ga68 2.63"}, "bader_charges_e": {"Sb65": -0.41}, "gap_eV": {"r²SCAN+rVV10": 1.61, "HSE06-D3(BJ)": 1.97}, "band_edges_from_the_vacuum_eV": {"r²SCAN+rVV10": {"highest_filled": -5.43, "lowest_empty": -3.82}, "HSE06-D3(BJ)": {"highest_filled": -5.59, "lowest_empty": -3.61}}, "dipole_e_Å": -0.16, "positions_Å": "Ga53 6.17 2.73 15.26; Sb65 6.17 4.31 13.20; Ga68 4.01 5.81 13.16; Ga69 8.33 5.81 13.16; Ga77 6.17 2.74 11.13"}]}, "run_times": ["r²SCAN+rVV10 relaxation in our DFT code, with the learned potential PET-MAD choosing the steps, 5 runs (120 atoms): 147 to 509 s each on 16 vCPUs (AMD EPYC, Intel Xeon).", "r²SCAN+rVV10 single point in our DFT code, with a search for lower electronic states, 5 runs (120 atoms): 245 to 321 s each on 16 vCPUs (AMD EPYC).", "rev-vdW-DF2 single point in our DFT code, with a search for lower electronic states, 5 runs (120 atoms): 158 to 539 s each on 16 vCPUs (AMD EPYC, Intel Xeon).", "RPBE single point in our DFT code, with a search for lower electronic states, 5 runs (120 atoms): 181 to 423 s each on 16 vCPUs (AMD EPYC, Intel Xeon).", "HSE06-D3(BJ) single point in our DFT code, with a search for lower electronic states, 5 runs (120 atoms): 779 to 2,058 s each on 32 vCPUs (AMD EPYC, Intel Xeon).", "ωB97M-V single point in our DFT code, with a search for lower electronic states, 5 runs (120 atoms): 2,683 to 3,936 s each on 32 vCPUs (AMD EPYC)."]}